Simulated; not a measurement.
{"material": "amorphous C₅₈H₄₂ at 2.043 g/cm³", "family": "covalent amorphous films", "design": {"base": "C", "second": "H", "second_percent": 42, "third": null, "third_percent": 0, "fourth": null, "fourth_percent": 0, "packing": 83}, "nominal_atomic_percent": {"C": 58.0, "H": 42.0}, "method": "One cell of this glass, which learned potentials quenched from the melt and DFT then relaxed. One cell's values scatter about the glass's. Springs hindered gas molecules from forming while it was hot, and where there is Si they also hinder any O from bonding to C or H. The density is an input. So fast a quench leaves far more dangling bonds than a real film has, and the composition may really crystallise or unmix. VASP then calculated the cells in r²SCAN+rVV10 at one k-point, without spin. A cell counts as relaxed if no force is over 0.15 eV/Å. A learned potential proposes how the ions follow a strain or a field, and directions in which it slides are pinned. That can leave one cell's modulus a fifth too high. The moduli are Voigt's averages, an upper bound. Neighbours are counted within 0.4 Å of the sum of their covalent radii but not across four-membered rings, and their means are over the atoms other than hydrogen. The mean bond length averages each kind of bond's median, and leaves out bonds to hydrogen. The formation energy is from the elements' crystals and molecules, whose runs had their own cutoff and k-meshes, with no correction. The electrons' responses are plain r²SCAN's. The spectrum is of independent electrons on a finer mesh, with the empty bands raised by HSE06's shift. The index is at 633 nm, from ε∞ in a finite field, with that spectrum's dispersion. A defect's absorption can pull a cell's index below √ε∞.", "check_against_measurements": {"summary": "Against measurements on deposited films, at their measured densities, this method's mean error, and its root-mean-square error in a change, were: Young's modulus 15% high and 31% (9 cases, and 4 with no value); index 31% high and 76% (10 cases, and 7 with no value); dielectric constant κ 4% low and 23% (13 cases, and 1 with no value). Over amorphous materials of all sorts, they were 1% high and 2% for 50 bond lengths, and 1% high and 13% for 53 coordination numbers. The index did no better than predicting no change. No formation energy or thermal conductivity was compared.", "properties": {"Young's modulus": {"bar": "missed, with an error in a change of 31%, against a bar of 22% and 143% for predicting no change", "least_change_taken_as_resolved": "37%"}, "dielectric constant κ": {"bar": "missed, with an error in a change of 23%, against a bar of 15% and 40% for predicting no change", "least_change_taken_as_resolved": "27%"}, "mean bond length": {"bar": "missed, with an error in a change of 2.7% among films, against a bar of 2% and 22% for predicting no change", "least_change_taken_as_resolved": "4%"}, "mean coordination number": {"bar": "missed, with an error in a change of 13% (15% among films), against a bar of 10% and 69% for predicting no change", "least_change_taken_as_resolved": "17%"}}, "failed": {"refractive index": "an error in a change of 76%, against a bar of 3.5% and 18% for predicting no change"}}, "atoms_in_the_cell": {"C": 83, "H": 60}, "density_g_per_cm3": 2.043, "youngs_modulus_gpa": 206.664, "mean_coordination": 3.518, "mean_bond_length_angstrom": 1.499, "formation_energy_ev_per_atom": 0.191, "pressure_gpa": 9.796, "bulk_modulus_gpa": 142.694, "shear_modulus_gpa": 82.1, "failures": [], "structure_from_the_learned_potential": {"cubic_cell_side_angstrom": 9.508, "positions_angstrom": {"C": [[0.024, 5.189, 2.554], [8.663, 1.032, 3.758], [3.081, 2.098, 8.821], [4.308, 4.638, 4.003], [7.488, 6.17, 7.207], [0.967, 2.053, 0.929], [5.139, 2.43, 6.766], [0.696, 4.401, 1.447], [2.91, 0.95, 1.53], [8.937, 3.568, 7.72], [8.377, 7.346, 3.275], [8.845, 7.762, 4.631], [2.896, 5.62, 1.683], [6.847, 8.089, 1.51], [5.981, 0.187, 7.623], [6.622, 6.618, 1.255], [8.099, 7.869, 8.87], [4.37, 0.391, 5.849], [4.149, 4.212, 8.962], [1.15, 7.326, 2.455], [0.864, 1.43, 5.494], [6.329, 3.137, 7.355], [1.791, 3.796, 7.606], [1.648, 3.695, 6.082], [3.207, 3.389, 8.057], [0.518, 8.686, 4.492], [3.265, 7.952, 1.535], [1.193, 8.637, 3.117], [8.066, 0.339, 2.629], [6.061, 2.009, 0.337], [1.075, 0.758, 6.827], [0.056, 3.274, 4.126], [9.203, 4.642, 3.74], [0.369, 4.943, 9.501], [5.537, 8.771, 1.687], [2.501, 2.156, 0.726], [4.817, 5.203, 8.402], [0.954, 6.276, 9.068], [5.35, 6.8, 4.581], [3.847, 3.11, 6.695], [2.386, 6.935, 1.873], [0.156, 2.985, 1.441], [4.727, 0.986, 7.219], [0.055, 0.576, 4.618], [7.36, 0.844, 7.392], [1.641, 5.101, 5.47], [5.175, 6.402, 1.464], [2.175, 4.465, 1.609], [7.069, 3.69, 1.71], [3.357, 9.247, 9.003], [3.005, 9.251, 0.899], [4.118, 7.716, 4.6], [8.471, 7.203, 7.644], [0.003, 6.624, 2.592], [6.932, 7.58, 0.1], [0.373, 2.872, 5.584], [8.847, 9.064, 9.166], [3.645, 7.769, 6.971], [7.857, 8.476, 2.451], [4.418, 3.913, 0.974], [3.48, 8.057, 8.342], [4.598, 7.677, 1.548], [3.218, 2.696, 3.043], [5.611, 0.768, 4.989], [3.1, 1.323, 2.857], [8.695, 2.939, 6.552], [3.089, 3.315, 1.572], [3.535, 3.381, 4.225], [0.429, 6.732, 7.729], [8.235, 2.679, 2.062], [3.653, 0.979, 8.326], [8.07, 0.857, 8.749], [7.3, 2.22, 6.632], [6.088, 2.082, 5.586], [0.654, 4.036, 8.307], [8.42, 2.475, 3.582], [7.215, 1.308, 0.38], [5.066, 5.387, 5.056], [4.002, 8.469, 5.873], [4.303, 5.349, 1.439], [3.038, 3.205, 5.618], [5.708, 3.004, 1.389], [7.809, 1.319, 1.676]], "H": [[0.246, 0.093, 7.0], [6.961, 4.385, 2.538], [5.359, 0.067, 0.987], [1.833, 1.494, 4.988], [2.225, 8.864, 3.287], [5.554, 5.771, 8.925], [8.791, 5.061, 0.012], [8.499, 7.987, 6.887], [2.017, 6.111, 8.937], [5.472, 9.228, 2.672], [6.004, 7.698, 9.037], [1.136, 1.464, 7.647], [5.718, 6.739, 3.563], [0.816, 7.05, 0.294], [0.622, 1.04, 0.828], [8.649, 5.232, 4.455], [3.6, 5.368, 3.614], [5.957, 8.742, 7.099], [3.3, 0.636, 3.654], [8.133, 3.62, 8.43], [6.373, 9.498, 5.012], [7.41, 5.953, 1.527], [6.082, 2.905, 4.882], [5.893, 9.459, 8.668], [4.69, 5.431, 7.371], [9.111, 6.891, 5.209], [6.442, 3.298, 8.411], [2.363, 5.725, 5.977], [0.687, 5.582, 5.536], [3.432, 6.733, 6.778], [7.502, 2.801, 4.056], [1.972, 0.15, 6.841], [5.393, 1.945, 9.023], [5.345, 0.921, 3.949], [1.268, 8.449, 5.245], [8.86, 1.61, 8.716], [4.997, 4.479, 3.184], [0.506, 5.908, 7.056], [3.222, 7.115, 4.43], [0.946, 2.986, 3.563], [0.31, 9.05, 8.685], [7.803, 5.641, 6.312], [7.918, 0.193, 6.72], [6.521, 6.628, 7.014], [1.081, 7.52, 7.357], [9.024, 9.122, 0.728], [4.182, 8.402, 3.769], [8.023, 8.257, 5.143], [3.334, 7.18, 8.942], [0.818, 9.439, 2.492], [7.348, 4.252, 0.826], [7.349, 5.434, 7.987], [7.564, 6.636, 3.393], [3.534, 0.97, 5.454], [6.001, 4.888, 5.301], [6.376, 4.103, 6.874], [5.384, 2.492, 2.301], [6.14, 7.255, 5.172], [1.89, 5.057, 4.417], [4.463, 5.412, 5.946]]}}, "structure_relaxed_by_dft": {"cubic_cell_side_angstrom": 9.508, "positions_angstrom": {"C": [[0.0, 5.193, 2.543], [8.691, 1.03, 3.747], [3.07, 2.085, 8.831], [4.389, 4.63, 3.976], [7.472, 6.224, 7.194], [0.966, 2.063, 0.924], [5.134, 2.419, 6.765], [0.692, 4.408, 1.435], [2.892, 0.941, 1.55], [8.918, 3.619, 7.678], [8.369, 7.335, 3.332], [8.842, 7.773, 4.674], [2.886, 5.611, 1.667], [6.844, 8.066, 1.538], [5.981, 0.176, 7.621], [6.613, 6.609, 1.315], [8.146, 7.864, 8.914], [4.352, 0.371, 5.858], [4.141, 4.204, 8.958], [1.134, 7.318, 2.441], [0.878, 1.438, 5.498], [6.332, 3.15, 7.341], [1.787, 3.813, 7.604], [1.652, 3.725, 6.066], [3.197, 3.376, 8.063], [0.53, 8.682, 4.513], [3.257, 7.952, 1.549], [1.21, 8.614, 3.134], [8.115, 0.323, 2.61], [6.076, 1.994, 0.324], [1.05, 0.76, 6.841], [0.071, 3.274, 4.117], [9.188, 4.635, 3.732], [0.355, 4.96, 9.489], [5.539, 8.753, 1.733], [2.496, 2.138, 0.734], [4.824, 5.192, 8.409], [0.935, 6.298, 9.047], [5.362, 6.831, 4.583], [3.837, 3.1, 6.695], [2.365, 6.923, 1.857], [0.146, 2.994, 1.424], [4.722, 0.974, 7.223], [0.086, 0.58, 4.613], [7.359, 0.833, 7.373], [1.626, 5.128, 5.45], [5.168, 6.384, 1.499], [2.167, 4.454, 1.625], [7.065, 3.672, 1.703], [3.353, 9.224, 9.02], [2.982, 9.245, 0.911], [4.097, 7.695, 4.604], [8.464, 7.257, 7.636], [9.486, 6.625, 2.613], [6.966, 7.566, 0.118], [0.388, 2.875, 5.575], [8.905, 9.08, 9.184], [3.649, 7.736, 6.989], [7.894, 8.448, 2.457], [4.416, 3.895, 0.969], [3.507, 8.026, 8.366], [4.582, 7.664, 1.598], [3.216, 2.7, 3.027], [5.581, 0.759, 4.979], [3.033, 1.327, 2.881], [8.692, 2.948, 6.531], [3.093, 3.294, 1.582], [3.534, 3.41, 4.209], [0.425, 6.781, 7.706], [8.241, 2.678, 2.051], [3.65, 0.966, 8.342], [8.088, 0.833, 8.728], [7.299, 2.212, 6.627], [6.066, 2.076, 5.576], [0.639, 4.063, 8.286], [8.431, 2.477, 3.572], [7.228, 1.291, 0.365], [5.11, 5.401, 5.048], [3.977, 8.443, 5.886], [4.294, 5.339, 1.431], [3.047, 3.226, 5.61], [5.7, 2.978, 1.385], [7.84, 1.301, 1.658]], "H": [[0.216, 0.09, 6.989], [6.952, 4.37, 2.535], [5.36, 0.057, 1.036], [1.863, 1.496, 5.018], [2.252, 8.795, 3.313], [5.568, 5.749, 8.941], [8.774, 5.076, 0.009], [8.482, 8.066, 6.904], [2.003, 6.137, 8.932], [5.481, 9.199, 2.725], [6.068, 7.581, 8.992], [1.083, 1.464, 7.667], [5.758, 6.797, 3.572], [0.776, 7.078, 0.272], [0.621, 1.05, 0.817], [8.554, 5.187, 4.419], [3.747, 5.378, 3.507], [5.954, 8.723, 7.108], [3.163, 0.653, 3.706], [8.113, 3.673, 8.393], [6.352, 9.491, 4.972], [7.388, 5.917, 1.562], [6.068, 2.892, 4.859], [5.902, 9.448, 8.669], [4.713, 5.429, 7.376], [9.09, 6.905, 5.271], [6.442, 3.344, 8.39], [2.302, 5.794, 5.979], [0.65, 5.587, 5.44], [3.432, 6.695, 6.796], [7.504, 2.794, 4.043], [1.951, 0.155, 6.88], [5.454, 1.979, 8.973], [5.279, 0.928, 3.947], [1.283, 8.445, 5.269], [8.867, 1.601, 8.685], [5.14, 4.38, 3.236], [0.513, 5.986, 6.995], [3.218, 7.069, 4.429], [0.961, 2.99, 3.552], [0.367, 9.052, 8.699], [7.786, 5.714, 6.285], [7.902, 0.192, 6.676], [6.496, 6.678, 7.019], [1.082, 7.589, 7.374], [9.095, 9.206, 0.733], [4.129, 8.397, 3.779], [8.025, 8.301, 5.17], [3.338, 7.144, 8.957], [0.86, 9.435, 2.518], [7.333, 4.243, 0.815], [7.348, 5.468, 7.962], [7.55, 6.628, 3.46], [3.506, 0.943, 5.469], [6.058, 4.922, 5.3], [6.367, 4.103, 6.827], [5.379, 2.467, 2.306], [6.125, 7.306, 5.202], [1.953, 5.063, 4.412], [4.497, 5.41, 5.936]]}}, "run_times": ["melt and quenches on learned NEPs in LAMMPS, and an anneal on PET-MAD-S 1.6, 6 runs (142 to 143 atoms): 7,192 to 7,964 s each on 4 vCPUs (AMD EPYC, Intel Xeon).", "r²SCAN+rVV10 relaxation in VASP, 5 runs (143 atoms): 437 to 771 s each on 16 vCPUs (AMD EPYC, Intel Xeon).", "r²SCAN response to a field in VASP, with no result, 2 runs: 51 to 62 s each on 16 vCPUs (AMD EPYC).", "r²SCAN+rVV10 elastic constants in VASP, 5 runs (143 atoms): 839 to 1,818 s each on 16 vCPUs (AMD EPYC).", "HSE06 levels in VASP, 4 runs (143 atoms): 103 to 662 s each on 16 vCPUs (AMD EPYC, Intel Xeon).", "r²SCAN optical spectrum in VASP, 4 runs (143 atoms): 347 to 457 s each on 16 vCPUs (AMD EPYC).", "r²SCAN response to a field in VASP, 2 runs (143 atoms): 1,945 to 2,105 s each on 16 vCPUs (AMD EPYC).", "r²SCAN+rVV10 force constants in VASP, 2 runs (143 atoms): 652 to 724 s each on 16 vCPUs (AMD EPYC, Intel Xeon)."]}